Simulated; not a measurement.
{"formula": "PbMoO4", "space_group": "I4_1/a", "property": "relaxed structure and ground state", "method": {"name": "vdW-DF3-opt2", "program": "VASP 6.6.1", "in_general": "The crystal is relaxed with density functional theory in VASP, a plane-wave PAW code, using vdW-DF3-opt2, a nonlocal van der Waals functional, with spin. DFT starts from a learned potential's guess (PET-MAD or PET-OMat) where that lies near the starting structure, and from the starting structure too where the guess goes far. A few collinear magnetic orders are tried wherever a moment survives, and the relaxation keeps the starting symmetry unless such an order lowers it. All this is at 0 K, for perfectly ordered crystals, without zero-point energy, spin–orbit coupling or a Hubbard U. VASP gives the energies, forces and stresses, and our own optimiser moves the atoms and the cell, with the stress corrected for the finite cutoff.", "caveats": ["Spin–orbit coupling, which is left out, may narrow this gap. In our tests on 186 insulators with lead, pooled over methods from PBE and r²SCAN to hybrids and G₀W₀, it took 0.3 eV off the gap in the median, and up to 1.4."]}, "structure": {"origin_choice": 2, "cell": {"a": 5.455, "c": 12.083}, "sites": [["Pb", "4a", 0, 0.25, 0.125], ["Mo", "4b", 0, 0.25, 0.625], ["O", "16f", 0.1402, 0.0159, 0.7066]], "relaxed_in": "vdW-DF3-opt2", "starting_structure": "a measured one from the Crystallography Open Database", "before_relaxation": {"space_group": "I4_1/a", "origin_choice": 2, "cell": {"a": 5.431, "c": 12.106}, "sites": [["Pb", "4a", 0, 0.25, 0.125], ["Mo", "4b", 0, 0.25, 0.625], ["O", "16f", 0.1366, 0.0148, 0.7061]]}}, "values": {"volume_Å3_per_atom": 14.98, "density_g_per_cm3": 6.78, "formation_energy_eV_per_atom": -1.974, "band_gap_eV": 2.63, "least_direct_gap_eV": 2.75, "magnetic_order": "none"}, "measured": ["Measured at an unlisted temperature: a = 5.431 Å and c = 12.106 Å (Leciejewicz, Zeitschrift für Kristallographie 121, 158, 1965; COD 9008105). The relaxed volume is 0.7% larger. In the measured cell, the relaxed fractional coordinates put every atom within 0.03 Å of its measured place."], "notes_on_the_results": {"notes": ["Relaxed PbMoO₄: space group I4_1/a, 12 atoms in the primitive cell, 14.98 Å³ per atom, 6.78 g/cm³", "Neighbours: Pb has 8 O (4 at 2.61 and 4 at 2.63 Å) [PbO₈ triangular dodecahedron]. Mo has 4 O at 1.79 Å [MoO₄ tetrahedron]. O has 1 Mo at 1.79 Å and 2 Pb at 2.61 and 2.63 Å. The shortest Pb–Mo distance is 3.86 Å.", "Formation energy: −1.974 eV per atom, from fcc Pb (space group Fm-3m), bcc Mo (space group Im-3m) and O₂ molecules.", "Magnetism: no moments survive from a start with parallel spins.", "Band gap (vdW-DF3-opt2): 2.63 eV, indirect, from a point near k = (0.33, 0.41, 0) to a point near k = (0.47, 0.03, 0.08). The least direct gap is 2.75 eV, at a point near k = (0.47, 0.02, 0). Spin–orbit coupling, which is left out, may narrow this gap. In our tests on 186 insulators with lead, pooled over methods from PBE and r²SCAN to hybrids and G₀W₀, it took 0.3 eV off the gap in the median, and up to 1.4. Here k is in the reciprocal axes of the conventional cell."]}, "run_times": {"this_calculation": ["VASP, vdW-DF3-opt2 single point (12 atoms, 32 k-points, spin-polarised, light settings): 59 s on 16 vCPUs (AMD EPYC).", "The learned potential PET-OMat, finite-difference Hessian to precondition DFT's relaxation, 2 runs (12 atoms): 10 s each on 4 vCPUs (AMD EPYC).", "VASP, vdW-DF3-opt2 relaxation, 2 runs (12 atoms, 3 steps): 1.9 min (32 k-points) and 2.6 min (128 k-points) on 16 vCPUs (AMD EPYC).", "VASP, vdW-DF3-opt2 single point with band energies (12 atoms, 75 k-points, bands at 93 k-points): 2.7 min on 16 vCPUs (AMD EPYC).", "Together these used 2.2 vCPU-hours."]}}